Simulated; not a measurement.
{"formula": "Hg3CdS4", "space_group": "I-42m", "property": "quasiparticle band gap", "method": {"name": "G₀W₀ from HSE06, without phonons or spin–orbit coupling, but for the values that name the coupling", "program": "dft", "known_error": "In our tests on six crystals whose gaps in r²SCAN are too narrow to start from, G₀W₀ from HSE06 without spin–orbit coupling was 0.1 to 0.5 eV wider than the measured gap."}, "notes": ["For the gap with spin–orbit coupling, each band edge is moved as the coupling moves it in r²SCAN.", "The DFT code gives the quasiparticle levels, and our own scripts extrapolate them in plane waves and k-points and interpolate them onto a denser mesh of k-points.", "The remaining notes are on the crystal's structure and ground state.", "The ground state's two gaps alone don't show whether spin–orbit coupling has inverted the bands."], "values": {"band_gap_eV": 1.05, "gap_type": "direct", "valence_top_at": "Γ", "conduction_bottom_at": "Γ", "least_direct_gap_eV": 1.05, "numerical_error_eV": 0.07, "quasiparticle_weight_at_valence_top": 0.76, "quasiparticle_weight_at_conduction_bottom": 0.8, "gap_between_the_same_states_in_HSE06_eV": 0.82, "gap_between_the_same_states_with_bare_exchange_eV": 5.9, "band_gap_with_spin_orbit_eV": 0.99, "least_direct_gap_with_spin_orbit_eV": 0.99}, "structure": {"cell": {"a": 5.883, "c": 11.767}, "sites": [["Hg", "2a", 0, 0, 0], ["Hg", "4d", 0, 0.5, 0.25], ["Cd", "2b", 0, 0, 0.5], ["S", "8i", 0.2484, 0.2484, 0.3758]], "relaxed_in": "r²SCAN+rVV10", "starting_structure": "a calculated one from the Alexandria database"}, "ground_state": {"method": "r²SCAN+rVV10", "program": "dft", "energy_above_hull_meV_per_atom": 35, "band_gap_eV": 0.19, "band_gap_with_spin_orbit_eV": 0.14, "magnetic_order": "none"}, "notes_on_the_results": {"notes": ["On 147 k-points, with the screening and the empty bands cut off at 100 eV, G₀W₀'s gap is an unconverged 0.85 eV. Extrapolating the mesh, from 75 and 147 points, changes that by +0.04 eV. Extrapolating the basis, by runs with harder PAW files and cutoffs of up to 260 eV on a coarser mesh, and by a remainder that is fitted to higher cutoffs in small cells, changes it by +0.17 eV. The numerical error is about ±0.07 eV, mostly from the basis.", "With the coupling, r²SCAN's least direct gap is 0.18 eV. Its bands are taken not to be inverted, since the states on the gap's two sides don't exchange their weights on the elements."]}, "run_times": {"this_property": ["G₀W₀@HSE06 quasiparticle energies with their ground state, 2 runs (8 atoms, 514 bands, 100 eV screening cutoff): 34 s (4 k-points) and 1.8 min (32 k-points) on 4 vCPUs (AMD EPYC).", "G₀W₀@HSE06 quasiparticle energies with their ground state, 4 runs (8 atoms): from 21 s (4 k-points, 1,032 bands, 165 eV screening cutoff) to 75 s (75 k-points, 514 bands, 100 eV screening cutoff) on 16 vCPUs (AMD EPYC), summing to 2.9 min.", "G₀W₀@HSE06 quasiparticle energies with their ground state (8 atoms, 147 k-points, 514 bands, 100 eV screening cutoff): 1.8 min on 60 vCPUs (AMD EPYC).", "r²SCAN+rVV10 single point with band energies (8 atoms, 147 k-points, bands at 24 k-points): 11 s on 4 vCPUs (AMD EPYC).", "r²SCAN single point, 2 runs (8 atoms): 7 s (200 k-points) and 10 s (75 k-points) on 4 vCPUs.", "r²SCAN single point with band energies, 3 runs (8 atoms): from 5 s (75 k-points, bands at 6 k-points) to 22 s (147 k-points, bands at 70 k-points) on 4 vCPUs, summing to 34 s.", "r²SCAN+SOC single point with band energies (8 atoms, 75 k-points, with a search for the band edges over many further k-points): 12 s on 16 vCPUs (AMD EPYC).", "r²SCAN+SOC single point with band energies (8 atoms, 75 k-points, bands at 6 k-points): 18 s on 4 vCPUs (Intel Xeon 6975P-C).", "Together these used 2.8 vCPU-hours."]}}